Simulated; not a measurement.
{"formula": "LiYSiO4", "space_group": "P2_1/c", "property": "Seebeck coefficient against doping and temperature", "of": {"carriers": "holes"}, "method": {"name": "Boltzmann equation at a constant relaxation time, on HSE06's bands with spin–orbit coupling, as our own script fitted them to its levels and r²SCAN's", "program": "The DFT code and BoltzTraP2 26.3.1", "known_error": "In our only tests with gaps over 1 eV in r²SCAN, on three oxides and TiCoSb, whose gaps reach 2.2 eV, it fell short of all 14 measured coefficients, typically by a third. Our checks add no k-points between the lines that a note describes, so a value can occasionally be off by several times what they show, above all where many bands cross near an edge, as in a supercell."}, "notes": ["Each mass is that of one parabolic band with as many holes and the same conductivity or Seebeck coefficient.", "The values without an axis are for grains of all orientations side by side. In so low a symmetry the axes are the conductivity's principal ones, which are found anew at each doping and temperature.", "While one sign of carrier conducts, the coefficient depends on how the relaxation time changes with energy, and not on its length. The second set of values has scattering in proportion to the density of states, which in doped crystals missed measurements by more, nearly always falling short, and sometimes had the wrong sign.", "Doping only moves the Fermi level in the static crystal's bands, which is crude at 10²¹ per cm³. Phonon drag and polarons are left out, and whether the crystal can be so doped or so heated isn't calculated.", "The remaining notes are on the crystal's structure and ground state.", "The gap in r²SCAN is typically 20 to 30% too narrow, by our tests."], "caution": "Some of these results are doubtful; see the notes after them.", "structure": {"cell": {"a": 5.405, "b": 6.181, "c": 10.835, "beta": 113.59}, "sites": [["Li", "4e", 0.0799, 0.1337, 0.4305], ["Y", "4e", 0.4465, 0.6177, 0.6523], ["Si", "4e", 0.0947, 0.6512, 0.3588], ["O", "4e", 0.1843, 0.6633, 0.9747], ["O", "4e", 0.2252, 0.0713, 0.9447], ["O", "4e", 0.2312, 0.1402, 0.2236], ["O", "4e", 0.2393, 0.6613, 0.2518]], "relaxed_in": "r²SCAN", "starting_structure": "a calculated one from the Materials Project"}, "values": {"net_doping_per_cm3": [1e+18, 1e+19, 1e+20, 1e+21], "seebeck_coefficient_microvolt_per_K": {"300 K": [621, 423, 232, 87], "600 K": [740, 542, 346, 168], "900 K": [812, 614, 417, 228]}, "seebeck_coefficient_with_scattering_by_density_of_states_microvolt_per_K": {"300 K": [558, 361, 169, 5], "600 K": [662, 464, 267, 81], "900 K": [729, 530, 332, 140]}, "seebeck_coefficient_by_axis_microvolt_per_K": {"best conducting": {"300 K": [620, 422, 231, 77], "600 K": [730, 531, 335, 155], "900 K": [804, 605, 408, 221]}, "second": {"300 K": [630, 432, 242, 95], "600 K": [751, 553, 357, 177], "900 K": [819, 620, 423, 231]}, "third": {"300 K": [613, 416, 226, 112], "600 K": [761, 563, 368, 197], "900 K": [829, 630, 433, 243]}}, "conductivity_over_relaxation_time_1e18_per_ohm_m_s": {"300 K": [0.01, 0.1, 0.98, 6.5], "600 K": [0.0053, 0.053, 0.51, 4.0], "900 K": [0.0033, 0.033, 0.32, 2.8]}, "conductivity_over_relaxation_time_by_axis_1e18_per_ohm_m_s": {"best conducting": {"300 K": [0.019, 0.19, 1.8, 12], "600 K": [0.0092, 0.092, 0.89, 6.8], "900 K": [0.0054, 0.054, 0.53, 4.6]}, "second": {"300 K": [0.0069, 0.068, 0.66, 4.8], "600 K": [0.0039, 0.039, 0.38, 3.0], "900 K": [0.0025, 0.025, 0.24, 2.2]}, "third": {"300 K": [0.0052, 0.051, 0.48, 3.0], "600 K": [0.0028, 0.028, 0.28, 2.3], "900 K": [0.0019, 0.019, 0.19, 1.7]}}, "fermi_level_below_the_valence_band_top_eV": {"300 K": [-0.12, -0.06, 0.0, 0.09], "600 K": [-0.33, -0.21, -0.09, 0.04], "900 K": [-0.57, -0.39, -0.21, -0.02]}, "conductivity_mass_in_electron_masses": {"300 K": [2.8, 2.8, 2.9, 4.3], "600 K": [5.3, 5.3, 5.5, 7.0], "900 K": [8.7, 8.7, 8.8, 10]}, "seebeck_mass_in_electron_masses": {"300 K": [2.7, 2.7, 2.7, 3.1], "600 K": [3.4, 3.4, 3.4, 3.6], "900 K": [3.9, 3.9, 4.0, 4.1]}, "highest_power_factor_over_relaxation_time_1e10_W_per_m_K2_s": {"300 K": 6.2, "600 K": 12, "900 K": 15}, "doping_at_that_power_factor_per_cm3": {"300 K": 3e+20, "600 K": 9e+20, "900 K": 1e+21}, "seebeck_coefficient_at_that_power_factor_microvolt_per_K": {"300 K": 154, "600 K": 174, "900 K": 228}, "gap_of_these_bands_eV": 6.98}, "ground_state": {"method": "r²SCAN", "program": "dft", "energy_above_hull_meV_per_atom": 0, "magnetic_order": "none"}, "notes_on_the_results": {"notes": ["The bands are r²SCAN's, corrected by a fit to HSE06's own levels at 36 k-points. Near the edges the fit misses a point that is left out of it by about 3 meV, on average.", "The bands have a gap of 6.98 eV, against a gap of 5.87 eV in r²SCAN with spin–orbit coupling.", "Within 0.3 eV of their top, the valence bands have maxima at Γ (one valley), at the zone-boundary point k = (0, 0.5, 0) (one valley, 0.12 eV lower), at a point near k = (0.03, 0, −0.39) (2 valleys, 0.21 eV lower) and at the zone-boundary point k = (0, 0, 0.5) (one valley, 0.23 eV lower). Here k is in the reciprocal axes of the conventional cell. Valleys with a barrier of under 15 meV between them count as one. Where two bands cross, the interpolation can make the crossing look like a valley.", "The sums count the calculated bands' states within 1.2 eV of the band edges, with BoltzTraP2's limit on the Fermi function's argument (fd._FD_XMAX) set to 60. For the second set, our script finds the mean squared velocity at each energy in bins of 0.005 meV, on up to eight randomly shifted k-meshes.", "BoltzTraP2 interpolated the bands from 380 k-points that symmetry leaves distinct, and misses further points near the edges by about 1 meV. The crystal's lattice planes lie up to 9.9 Å apart, so each k-point near a band edge was put on a line of 12 across the zone, at right angles to those planes. As a check, the sums were repeated with lines of half as many, and with a Fourier series that is smoother from one line to the next, each time with other random shifts. That changes the given tables of Seebeck coefficients and conductivities by 2% or less, with a coefficient's size taken as at least 86 μV/K and at most 500.", "The highest power factor is sought among the dopings of 10¹⁷ to 10²¹ per cm³ that give the coefficient the carriers' own sign, and leave the Fermi level within 0.5 eV of the gap. At 900 K it is still rising at one of those limits."]}, "run_times": {"this_property": ["r²SCAN+SOC single point with band energies, 5 runs (28 atoms, 30 k-points): from 13 s (bands at 6 k-points) to 51 s (bands at 70 k-points) on 16 vCPUs (AMD EPYC), summing to 2.3 min.", "Gaussian-process model of a hybrid's correction to the bands, 3 runs: 2 s each on 4 vCPUs (AMD EPYC), summing to 6 s.", "HSE06+SOC single point with band energies, 3 runs (28 atoms, 12 k-points, light settings): from 77 s to 3.4 min (both of those: bands at 9 k-points) on 32 vCPUs, summing to 6.3 min.", "r²SCAN+SOC single point with band energies, 4 runs (28 atoms, 30 k-points): from 1.8 min (bands at 66 k-points) to 3.8 min (bands at 67 k-points) on 16 vCPUs (Intel Xeon), summing to 9.8 min.", "BoltzTraP2, band interpolation and Boltzmann transport, 3 runs (28 atoms, 22 bands): from 28 s (380 irreducible k-points) to 34 s (236 irreducible k-points) on 4 vCPUs, summing to 93 s.", "BoltzTraP2, band interpolation and search for valleys (28 atoms, 22 bands, 121 irreducible k-points): 4 s on 4 vCPUs (AMD EPYC).", "Together these used 6.7 vCPU-hours."]}}